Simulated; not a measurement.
{"formula": "Pb2PtO4", "space_group": "Pbam", "property": "orbital make-up of the electronic states", "method": {"name": "r²SCAN, with Löwdin's projections of the states", "program": "our DFT code", "known_error": "In our tests on 61 crystals, our DFT code and VASP agreed within 0.05 eV on a centre and 1 point on a share nine times in ten, but another choice of orbitals often changes a share by 10 to 60% of itself, and typically moves a centre by 0.1 eV, or by 0.3 for an early metal's d and 0.7 for a metal's p."}, "notes": ["Our DFT code projects the states on free atoms' orbitals, made orthogonal by Löwdin's method, and our own script averages over energy, so counts and shares are approximate.", "A shell's centre is the mean energy of the middle 80% of its filled states, over all its element's atoms, and its marks are the means around their 10% and 90% points. Its count includes its share of the bonds, so a formally empty shell has one too.", "What a shell has below the lowest energy that is counted, as in the 2s bands of N, O and F, is left out, so its count can be short.", "Energies are from the valence-band top, and states are counted down to −12 eV, or −17 for Pb 6s. A shell may have gaps between its marks, so its centre is a mean and needn't be a level. Weight in a distant band can pull a mark far out, and the centre too.", "The shares of the highest filled and the lowest empty state are means over any states that are degenerate with them. Those within 0.3 eV can differ, since a flatter band nearby can outweigh that state.", "The rest of the states lies in shells that aren't named, such as most elements' outer s, or in no orbital, as between the atoms. Most metals' empty p shells aren't projected on, so their neighbours' counts and shares take in part of that weight.", "These states are calculated without spin–orbit coupling, which would split Pb 6p and Pt 5d."], "caution": "The crystal's structure or ground state is in some doubt; see the notes after the results.", "structure": {"cell": {"a": 8.065, "b": 9.086, "c": 6.311}, "sites": [["Pb", "4g", 0.114, 0.3277, 0], ["Pb", "4h", 0.1419, 0.6542, 0.5], ["Pt", "4e", 0, 0, 0.2508], ["O", "4g", 0.1058, 0.8948, 0], ["O", "4h", 0.124, 0.91, 0.5], ["O", "8i", 0.1675, 0.1649, 0.2498]], "relaxed_in": "r²SCAN", "starting_structure": "a measured one from the Crystallography Open Database"}, "values": {"filled_shells": {"Pb 6s": {"electrons_per_atom": 1.7, "centre_eV": -6.56, "lower_mark_eV": -8.8, "upper_mark_eV": -1.6}, "Pb 6p": {"electrons_per_atom": 1.1, "centre_eV": -3.5, "lower_mark_eV": -6.7, "upper_mark_eV": -0.9}, "Pt 5d": {"electrons_per_atom": 7.6, "centre_eV": -4.01, "lower_mark_eV": -7.0, "upper_mark_eV": -0.9}, "O 2p": {"electrons_per_atom": 4.9, "centre_eV": -3.79, "lower_mark_eV": -7.1, "upper_mark_eV": -1.3}}, "shares_within_0.3_eV_of_the_valence_band_top_percent": {"O 2p": 49, "Pt 5d": 30, "Pb 6s": 10, "Pb 6p": 9, "the rest": 2}, "shares_within_0.3_eV_of_the_conduction_band_bottom_percent": {"Pb 6p": 61, "Pt 5d": 18, "O 2p": 5, "Pb 6s": 1, "the rest": 14}, "shares_of_the_highest_filled_state_percent": {"O 2p": 49, "Pt 5d": 27, "Pb 6s": 15, "Pb 6p": 8, "the rest": 2}, "shares_of_the_lowest_empty_state_percent": {"Pb 6p": 65, "Pt 5d": 18, "O 2p": 2, "the rest": 15}}, "ground_state": {"method": "r²SCAN", "program": "our DFT code", "energy_above_hull_meV_per_atom": 5, "magnetic_order": "none"}, "notes_on_the_results": {"notes": ["The remaining notes are on the crystal's structure and ground state.", "The ground state's band edges weren't searched for again with spin–orbit coupling, so its gap with that may be too wide.", "In our tests on compounds of Rh, Ir, Pd, Pt or Au with oxygen or a halogen, so narrow a gap in r²SCAN was typically 45 to 65% narrower than HSE06's, which may itself be too wide."]}, "run_times": {"this_property": ["Our DFT code, r²SCAN single point with density of states (28 atoms, 80 k-points, 378-point k-mesh for the density of states): 53 s on 16 vCPUs (AMD EPYC)."]}}